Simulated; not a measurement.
{"formula": "CrSbS", "space_group": "P2_13", "property": "band gap and magnetic moments under pressure", "method": {"name": "r²SCAN, from cells of slightly less and more volume with the shape and atoms relaxed, at 0 K", "program": "dft", "known_error": "In our tests of r²SCAN on nine mostly stiff crystals without moments, the gap's dE/d ln V was on average 1.0 eV from the measured one and its dE/dP 7 meV per GPa, though a soft crystal's error per GPa can be many times that, and those tests say nothing of a magnet's slopes."}, "notes": ["The slopes leave out spin–orbit coupling, which can change them.", "The remaining notes are on the crystal's structure and ground state.", "r²SCAN can choose the wrong magnetic order, or give one to a crystal that really has none."], "caution": "The crystal's structure or ground state is in some doubt; see the notes after the results.", "structure": {"cell": {"a": 6.223}, "sites": [["Cr", "4a", 0.0225, 0.0225, 0.0225], ["Sb", "4a", 0.3796, 0.3796, 0.3796], ["S", "4a", 0.6128, 0.6128, 0.6128]], "relaxed_in": "r²SCAN", "starting_structure": "a calculated one from the Alexandria database"}, "values": {"gap_slope_with_pressure_meV_per_GPa": 31.7, "gap_slope_with_log_volume_eV": -2.59, "least_direct_gap_slope_with_log_volume_eV": -1.54, "log_moment_slope_with_log_volume": 0.57, "hydrostatic_bulk_modulus_GPa": 81.5}, "ground_state": {"method": "r²SCAN", "program": "dft", "energy_above_hull_meV_per_atom": 143, "band_gap_eV": 0.88, "band_gap_with_spin_orbit_eV": 0.83, "magnetic_order": "ferromagnetic"}, "notes_on_the_results": {"notes": ["With 2% less and more volume (steps of 0.02 in ln V), and the shape and atoms relaxed, in the same magnetic order, the pressure changes by +1.71 and −1.55 GPa, which is a bulk modulus of 81.5 GPa.", "The r²SCAN gap changes by +52 meV when squeezed and by −51 meV when stretched, so dE/d ln V is −2.59 eV and dE/dP is 31.7 meV per GPa.", "The least direct gap changes by +30 meV when squeezed and by −31 meV when stretched, so its dE/d ln V is −1.54 eV and its dE/dP is 18.9 meV per GPa.", "The integral of the spin density's size, which is 1.23 μB per atom, changes by −1.12% when squeezed and by +1.15% when stretched, so d ln m/d ln V is 0.57. The net moment doesn't change.", "The remaining notes are on the crystal's structure and ground state.", "Without a U, the gap in r²SCAN of a compound with moments on an open d shell can be several times too narrow."]}, "run_times": {"this_property": ["r²SCAN relaxation in a fixed cell, 3 runs (12 atoms, 250 k-points, spin-polarised): from 26 s (3 steps) to 44 s (4 steps) on 16 vCPUs (Intel Xeon), summing to 99 s.", "r²SCAN single point with band energies, 3 runs (12 atoms, 250 k-points, bands at 35 k-points, spin-polarised): 17 to 18 s each on 16 vCPUs (Intel Xeon), summing to 53 s.", "Together these used 41 vCPU-minutes."]}}